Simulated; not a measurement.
{"formula": "C20H14F2", "space_group": "P2_1/c", "property": "band gap", "method": {"name": "HSE06, without phonons or spin–orbit coupling, but for the values that name the coupling", "program": "dft", "known_error": ""}, "notes": ["HSE06's band edges were sought on its k-mesh, at points where the ground state's bands lie at or near their edges, and where its own levels pointed to a narrower gap. So a place that symmetry doesn't fix is usually taken from those bands, and is only rough.", "Coordinates of k are in the reciprocal axes of the conventional cell."], "values": {"band_gap_eV": 3.12, "gap_type": "indirect", "valence_top_at": "zone-boundary point k = (0.5, 0, 0)", "conduction_bottom_at": "near k = (0.5, 0, −0.24)", "least_direct_gap_eV": 3.16, "least_direct_gap_at": "zone-boundary point k = (0.5, 0, 0)", "band_gap_with_spin_orbit_eV": 3.12}, "structure": {"cell": {"a": 8.133, "b": 12.474, "c": 6.567, "beta": 99.97}, "sites": [["C", "4e", 0.0077, 0.1639, 0.4869], ["C", "4e", 0.0331, 0.1099, 0.6787], ["C", "4e", 0.0804, 0.5017, 0.5604], ["C", "4e", 0.1046, 0.5581, 0.7549], ["C", "4e", 0.1463, 0.6673, 0.1386], ["C", "4e", 0.1946, 0.1063, 0.8065], ["C", "4e", 0.2142, 0.0514, 0.9892], ["C", "4e", 0.2619, 0.5627, 0.8845], ["C", "4e", 0.2778, 0.6156, 0.0695], ["C", "4e", 0.3396, 0.1631, 0.7421], ["H", "4e", 0.112, 0.2031, 0.4359], ["H", "4e", 0.166, 0.7069, 0.2875], ["H", "4e", 0.3152, 0.249, 0.719], ["H", "4e", 0.3379, 0.0491, 0.0818], ["H", "4e", 0.3707, 0.5243, 0.8435], ["H", "4e", 0.3663, 0.1324, 0.5951], ["H", "4e", 0.4518, 0.1542, 0.8589], ["F", "4e", 0.4295, 0.6168, 0.1941]], "relaxed_in": "r²SCAN+rVV10", "starting_structure": "a measured one from the Crystallography Open Database"}, "ground_state": {"method": "r²SCAN+rVV10", "program": "dft", "energy_above_hull_meV_per_atom": 149, "band_gap_eV": 2.53, "magnetic_order": "none"}, "notes_on_the_results": {"notes": ["At their nearest, the two edges' k-points lie 0.24 Å⁻¹ apart.", "Spin–orbit coupling doesn't change the gap in r²SCAN on this structure, and so is taken not to change HSE06's."]}, "run_times": {"this_property": ["HSE06 single point with band energies (72 atoms, 20 k-points, bands at 7 k-points): 69 s on 32 vCPUs (Intel Xeon).", "r²SCAN single point, 2 runs (72 atoms): 12 s (20 k-points) and 23 s (60 k-points) on 16 vCPUs.", "r²SCAN single point with band energies, 3 runs (72 atoms, 20 k-points): from 24 s (bands at 26 k-points) to 54 s (bands at 70 k-points) on 16 vCPUs (Intel Xeon), summing to 2.0 min.", "r²SCAN+SOC single point with band energies (72 atoms, 20 k-points, with a search for the band edges over many further k-points): 54 s on 16 vCPUs (Intel Xeon).", "Together these used 92 vCPU-minutes.", "Of these, the runs added for a study of the band edges with spin–orbit coupling (methods run: r²SCAN, r²SCAN+SOC) used 55 vCPU-minutes.", "A calculation may also rest on runs that weren't added for it."]}}